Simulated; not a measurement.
{"material": "amorphous La₆₁Zr₃₉ oxide", "nominal_atomic_percent": {"La": 22.63, "O": 62.89, "Zr": 14.47}, "how_its_cells_were_made": "The learned potential PET-MAD-S 1.6 cooled 6 melts of about 97 atoms (starting temperature 3900 to 4500 K) at 87 to 300 K/ps, with its pressure corrected to DFT's, to 45% of their starting temperature, and then to 300 K in a few ps. VASP, in r²SCAN+rVV10 without spin, then relaxed each glass's atoms and volume at 0 K. Springs kept the hot anions from pairing. So fast a quench leaves more disorder than a real glass has, and the composition may really crystallise or unmix.", "cells": 6, "density": {"method": "The volume that VASP's r²SCAN+rVV10 gave after the learned potential's quench.", "known_error": "It was 4% from the measured density (root mean square) in 45 oxide glasses and dense films.", "g_per_cm3": 6.05}, "thermal_conductivity": {"method": "Calculated by the harmonic theory of Allen and Feldman, in r²SCAN+rVV10 without spin, by our plane-wave PAW DFT code. That relaxed each cell's atoms again at its volume, to 0.003 eV/Å, and found its force constants by perturbation theory, at 500 eV and Γ. They were interpolated to 4×4×4 wavevectors, with the long-ranged forces of the Born charges. A mode's diffusivity sums its couplings to the others by the heat flux, and we gave that sum's delta function a Gaussian's standard deviation of 0.92 to 0.95 meV, which is four spacings of the lower half of the modes. The modes have Bose–Einstein statistics, and the structure is frozen at every temperature. Anharmonicity, the long free paths of sound waves, any electrons' heat and a film's interfaces are left out.", "known_error": "It usually reads low, and it failed its check on films. For about 55 bulk oxide glasses at room temperature, it gave a median 0.8 of the measured value, and 0.65 to 1.1 for eight in ten. About a quarter of those were measured as diffusivities, which we multiplied by our own heat capacities. For 19 oxide and nitride films the median was 0.8 too, but that range was 0.5 to 1.6, and it predicted the changes between one laboratory's films no better than assuming none. In–Zn and In–Ga–Zn oxides read 0.45 to 0.75, and no oxide of Hf or Zr could be checked. Other temperatures are nearly unchecked, and the cold values can be much lower still, as Si₃N₄'s was at 100 K.", "numerical_tests": "In tests on three to fourteen oxide cells each, other k-points, a higher cutoff or HSE06 moved the value at 300 K by under 2%. Twice the atoms moved Al₂O₃'s by 2%, and SiO₂'s by −1 ± 8%. VASP's force constants, with our own sum, agreed within 3% in two cells.", "cautions": ["Some of these results are doubtful; see the notes after them."], "at_300_k_w_per_m_k": 0.817, "its_standard_error_over_the_cells": 0.004, "by_cell_at_300_k_w_per_m_k": {"1": 0.813, "2": 0.821, "3": 0.801, "4": 0.816, "5": 0.828, "6": 0.821}, "thermal_diffusivity_at_300_k_mm2_per_s": 0.362, "by_temperature_w_per_m_k": {"100 K": 0.447, "150 K": 0.601, "200 K": 0.704, "250 K": 0.771, "300 K": 0.817, "400 K": 0.87, "500 K": 0.898, "600 K": 0.915}, "notes_on_the_results": {"cautions": ["In cell 2, the Bragg reflections are near or over our limit for a glass, so there may be some crystalline order.", "In cells 1 and 6, some interpolated modes away from Γ are imaginary, and are left out.", "In cell 6, halving or doubling the Gaussian changes the value at 100 K by 11%."]}}, "minimum_thermal_conductivity": {"method": "Cahill and Pohl's formula, for comparison, with the speeds of sound from Voigt's averages of VASP's r²SCAN+rVV10 elastic constants. For those a learned potential proposed how the ions follow a strain.", "known_error": "For about 75 oxides and nitrides, the value at 300 K was a median 1.0 times the measured one, and 0.7 to 1.6 for eight in ten. Such cells' Young's moduli average about a fifth under the measured ones, so the speeds are probably a tenth low.", "longitudinal_and_transverse_speeds_km_per_s": [5.0, 2.54], "at_300_k_w_per_m_k": 0.83, "at_high_temperature_w_per_m_k": 0.92}, "thermodynamics": {"method": "Our harmonic sums over the same r²SCAN+rVV10 modes of our DFT code, at constant volume.", "known_error": "They weren't checked against measurements. They leave out anharmonicity, expansion, the glass transition and the configurational entropy.", "heat_capacity_j_per_g_k": {"100 K": 0.176, "150 K": 0.255, "200 K": 0.31, "250 K": 0.348, "300 K": 0.374, "400 K": 0.404, "500 K": 0.421, "600 K": 0.431}, "vibrational_entropy_at_300_k_j_per_k_and_mole_of_atoms": 23.6, "zero_point_energy_mev_per_atom": 55.8}, "vibrations": {"method": "Our sums over the same harmonic r²SCAN+rVV10 modes and Allen–Feldman diffusivities of our DFT code, with the cells pooled. A participation ratio is 1 where all atoms share a mode's energy equally.", "known_error": "They weren't checked against measurements. In four cells of various glasses, VASP's wavenumbers agreed within about 5 cm⁻¹ (root mean square). So small a cell describes the lowest band poorly, and overstates a localised mode's participation ratio.", "columns": ["per cent of the modes", "their mean diffusivity in mm²/s", "per cent of the conductivity at 300 K", "their mean participation ratio at Γ", "per cent of the infrared intensity at Γ, by the Born charges of every cell"], "by_wavenumber_per_cm": {"0 to 50": [2.4, 0.854, 6.8, 0.19, 0.4], "50 to 100": [10.0, 0.509, 17.0, 0.24, 1.7], "100 to 150": [11.6, 0.431, 16.4, 0.3, 3.9], "150 to 200": [10.5, 0.347, 11.6, 0.4, 9.3], "200 to 250": [10.2, 0.289, 9.0, 0.42, 13.1], "250 to 300": [10.1, 0.301, 8.9, 0.39, 18.3], "300 to 350": [9.2, 0.327, 8.3, 0.38, 18.2], "350 to 400": [8.2, 0.309, 6.6, 0.35, 11.3], "400 to 450": [7.0, 0.276, 4.6, 0.32, 7.0], "450 to 500": [5.7, 0.291, 3.7, 0.31, 5.7], "500 to 550": [5.0, 0.312, 3.2, 0.3, 4.5], "550 to 600": [3.5, 0.313, 2.1, 0.26, 3.3], "600 to 650": [2.2, 0.274, 1.0, 0.21, 1.2], "650 to 700": [2.3, 0.155, 0.5, 0.16, 1.2], "700 to 750": [1.8, 0.079, 0.2, 0.09, 0.8], "750 to 800": [0.3, 0.048, 0.0, 0.07, 0.1]}}, "dielectric_response": {"method": "Perturbation theory in r²SCAN+rVV10 by our DFT code, on a shifted 2×2×2 mesh, with the ions' part from the harmonic modes at Γ. One soft mode can dominate that part in a cell, so these are medians over every cell.", "known_error": "These weren't themselves checked against measurements. In 356 oxide cells both constants were a median 2% above those of a method in VASP, whose static constant erred by about 25% against measured oxides. That one was 1.6 to 1.8 times too high for five of nine films with much La or Zr, and only 0.4 to 0.6 of the four highest measured constants, those of Nb₂O₅, SrTa₂O₆, LaLuO₃ and a bismuth borate.", "electronic_dielectric_constant": 4.45, "static_dielectric_constant": 27.6, "mean_born_charges_e": {"La": 4.18, "O": -2.65, "Zr": 4.97}}, "notes_on_the_results": {"remarks": ["3 of the 6 melts showed Bragg peaks at first, and ended amorphous only when cooled again, faster."]}, "run_times": ["r²SCAN+rVV10 relaxation, perturbation theory with a field and Allen–Feldman sums in our DFT code, 6 runs (97 atoms): 592 to 716 s each on 16 vCPUs (AMD EPYC)."]}